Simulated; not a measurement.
{"subject": "Segregation of O as an interstitial to the coincidence interface of Si-terminated NiSi2(111) with Si-terminated 3C-SiC(111)", "series": ["Guests as interstitials at the coincidence interface of Si-terminated NiSi2(111) with Si-terminated 3C-SiC(111), in which the guest changes", "O as an interstitial at the interfaces of NiSi2 (fluorite), in which the other material or the faces that meet changes"], "method": "Plane-wave PAW r²SCAN, at a cutoff of 540 eV, with no spin–orbit coupling, zero-point energy or entropy. The periodic cell has 212 sites and one guest for every 1.13 nm² of the interface, 11.4 Å from its images. Its size is fixed, and its second interface, whose atoms are held, is 12.8 Å away across the NiSi2. The learned potential PET-MAD proposed forms at the interface from 66 starts. r²SCAN relaxed 6 of those forms, mostly the likeliest to be lowest. The perfect crystal, in a cell of 96 sites, was searched likewise. Throughout, the perfect crystal included, the guest is an added atom. It may prefer another sort of site, which isn't compared here. A guest beside a vacancy wasn't tried, and a large one may lie lower there. Nor was it tried on the sites of the SiC or inside that, where it may lie lower. Relaxations ran to 0.015 eV/Å, looser than the program's default, on 4 k-points with a Gaussian smearing of 0.25 eV. Each energy is a single point on 24 k-points, at a smearing of 0.15 eV, with a search for lower electronic states, extrapolated to no smearing. In those the program solves a few k-points and interpolates to the rest, which isn't its default, and the search's trials take a coarser mesh. The other cells' meshes are about as dense. The other methods are such single points on r²SCAN's lowest structures, scaled to their own volume of NiSi2: PBEsol (510 eV, lengths × 1.0007) and RPBE (510 eV, lengths × 1.0174). Neighbours are an element's atoms up to 1.25 times as far as its nearest. A segregation energy is a form's energy less that of the guest's lowest form in the perfect crystal, so a negative one means that the interface binds it. Whether the guest would dissolve or precipitate isn't tested.", "known_errors": "In our tests on 6 cases at interfaces, twice the area moved the lowest segregation energy by 0.04 eV on average (8% of the mean size, and at most 0.11 eV), and the change in the work of separation by 0.07 eV on average (8% of the mean size, and at most 0.18 eV). Harder searches on other potentials found a form over 0.05 eV lower, in the bulk or at the interface, in none of 20 random cases, and on the faces in 4 of 20. None of those tests had a compound wire or SiO2. An added guest in a conducting compound has many forms. ", "lab_check": "Too few measurements could be compared to pass or fail our segregation energies at interfaces. Against the only one, a loosely measured enthalpy at Al's interface with Al₂O₃, r²SCAN bound the guest too weakly, by 57% of the measured size.", "clean_interface": {"method": "r²SCAN", "surface_cells_of_wire_and_partner": [9, 13], "angle_between_their_shortest_lattice_vectors_deg": 13.9, "wire_strain_percent": 0, "partner_principal_strains_percent": [2.9, 2.9], "wire_thickness_A": 12.8, "partner_thickness_A": 10.1, "wire_atoms_in_a_full_layer": 27, "wire_atoms_added_at_the_interface": 0, "wires_outer_layers": [{"atoms": 27, "spacing_from_the_partners_first_layer_A": 2.88}], "pairs_across_the_interface": {"Ni-C": {"shortest_A": 3.58}, "Ni-Si": {"shortest_A": 2.62, "within_2.82_A": {"pairs_per_nm2": 2.7, "mean_A": 2.62}}, "Si-C": {"shortest_A": 3.05}, "Si-Si": {"shortest_A": 2.33, "within_2.66_A": {"pairs_per_nm2": 8.8, "mean_A": 2.41}}}, "a_layer_of_the_wire": "It has 3 planes, over which its values are means. The outermost plane is 2.20 Å from the partner's first layer.", "work_of_separation_J_m2": 2.63, "work_of_adhesion_against_a_perfect_face_J_m2": 2.63, "work_of_parting_one_layer_within_the_wire_J_m2": 2.3, "found_by": "learned potentials' searches over translations and the number of the wire's formula units, with the lowest forms relaxed in r²SCAN. The orientation and termination were chosen, and the interface was kept sharp."}, "in_the_perfect_crystal": [{"form": "interstitial", "r²SCAN": {"nearest_site_of_the_clean_cell_A": 1.39, "guest_to_neighbours_A": {"Si": [1.67, 1.67], "Ni": [1.9]}, "guest_Voronoi_volume_A3": 11.4, "largest_move_of_the_host_A": 0.43, "guest_Bader_charge_e": -1.66, "guest_Hirshfeld_moment_muB": 0.0}, "PBEsol": {"guest_Hirshfeld_moment_muB": 0.0}, "RPBE": {"guest_Hirshfeld_moment_muB": 0.0}}], "at_the_interface": [{"form": "interstitial, 0.4 Å from the plane", "such_places_per_nm2": 2.65, "r²SCAN": {"nearest_site_of_the_clean_cell_A": 1.41, "guest_to_neighbours_A": {"Si": [1.67, 1.72], "Ni": [1.99]}, "guest_Voronoi_volume_A3": 12.1, "largest_move_of_the_host_A": 0.5, "guest_Bader_charge_e": -1.65, "guest_Hirshfeld_moment_muB": 0.0, "segregation_energy_eV": -2.3}, "PBEsol": {"guest_Hirshfeld_moment_muB": 0.0}, "RPBE": {"guest_Hirshfeld_moment_muB": 0.0}}, {"form": "interstitial, 0.3 Å from the plane", "such_places_per_nm2": 2.65, "r²SCAN": {"nearest_site_of_the_clean_cell_A": 1.1, "guest_to_neighbours_A": {"Si": [1.63, 1.65], "Ni": [2.25]}, "guest_Voronoi_volume_A3": 13.1, "largest_move_of_the_host_A": 0.56, "guest_Bader_charge_e": -1.68, "guest_Hirshfeld_moment_muB": 0.0, "segregation_energy_eV": -2.08}}, {"form": "interstitial, 0.3 Å from the plane", "such_places_per_nm2": 2.65, "r²SCAN": {"nearest_site_of_the_clean_cell_A": 1.39, "guest_to_neighbours_A": {"Si": [1.63, 1.66], "Ni": [2.09]}, "guest_Voronoi_volume_A3": 12.1, "largest_move_of_the_host_A": 0.3, "guest_Bader_charge_e": -1.68, "guest_Hirshfeld_moment_muB": 0.0, "segregation_energy_eV": -1.87}}, {"form": "interstitial, 0.3 Å from the plane", "such_places_per_nm2": 2.65, "r²SCAN": {"nearest_site_of_the_clean_cell_A": 1.63, "guest_to_neighbours_A": {"Si": [1.67, 1.75], "Ni": [2.06]}, "guest_Voronoi_volume_A3": 11.4, "largest_move_of_the_host_A": 0.76, "guest_Bader_charge_e": -1.65, "guest_Hirshfeld_moment_muB": 0.0, "segregation_energy_eV": -1.79}}, {"form": "interstitial, 0.3 Å from the plane", "such_places_per_nm2": 2.65, "r²SCAN": {"nearest_site_of_the_clean_cell_A": 1.16, "guest_to_neighbours_A": {"Si": [1.61, 1.62]}, "guest_Voronoi_volume_A3": 13.6, "largest_move_of_the_host_A": 0.46, "guest_Bader_charge_e": -1.7, "guest_Hirshfeld_moment_muB": 0.0, "segregation_energy_eV": -1.54}}, {"form": "interstitial, 0.3 Å from the plane", "such_places_per_nm2": 2.65, "r²SCAN": {"nearest_site_of_the_clean_cell_A": 1.41, "guest_to_neighbours_A": {"Si": [1.65, 1.7], "Ni": [1.95]}, "guest_Voronoi_volume_A3": 11.6, "largest_move_of_the_host_A": 0.54, "guest_Bader_charge_e": -1.66, "guest_Hirshfeld_moment_muB": 0.0, "segregation_energy_eV": -1.17}}], "lowest_form": {"segregation_energy_eV": {"r²SCAN": -2.3, "PBEsol": -2.02, "RPBE": -2.09}, "agreement": "The methods agree on the sign. In r²SCAN, PBEsol and RPBE the interface binds the guest. They span 0.28 eV, or 12% of the largest."}, "cohesion": {"method": "The cell is parted between its two materials by 13 Å of vacuum, with a dipole correction, and relaxed. The change in the work of separation is the guest's energy on the faces less that in its lowest form at the interface (Rice and Wang's measure), so a positive one strengthens it and a negative one embrittles it. This is ideal brittle parting, with no plasticity, and it matters only as far as the guest gathers there. r²SCAN relaxed 5 of the potential's forms on the faces. The two materials stay joined at the cell's second interface.", "lab_check": "This sort missed its lab check, of the sign of a guest's effect on adhesion. With the guest in the lowest form that counted on either face, r²SCAN (in some cases r²SCAN+rVV10) had the right sign in 12 of 13 cases where it lowers a measured adhesion, and in 6 of 11 where it raises one (3 of 11 before we found values on oxides' faces unsound, and stopped counting them). With the guest kept on the wire's face those were 9 of 13 and 9 of 11. Most of the measurements are loose, and a bare face can be far more reactive than a real one.", "doubts": ["Some of these results are doubtful; see the notes after them."], "with_the_guest_on_the_face_of_the_wire": {"form": "added, 1.1 Å beyond the outermost plane of the face of NiSi2", "r²SCAN": {"guest_to_neighbours_A": {"Si": [1.58], "Ni": [2.17]}, "largest_move_of_the_host_A": 0.16, "guest_Bader_charge_e": -1.41, "guest_Hirshfeld_moment_muB": 0.0, "change_in_work_function_eV": 0.37, "segregation_energy_eV": -1.42}, "PBEsol": {"guest_Hirshfeld_moment_muB": 0.0}, "RPBE": {"guest_Hirshfeld_moment_muB": 0.0}, "change_in_work_of_separation_eV_per_guest": {"r²SCAN": 0.88, "PBEsol": 0.6, "RPBE": 0.63}, "at_this_coverage": {"r²SCAN": {"J_m2": 0.12, "percent_of_the_clean_work": 4.7}}, "agreement": "The methods agree on the sign. In r²SCAN, PBEsol and RPBE it raises the work of this parting, which isn't the easiest. They span 0.28 eV, or 32% of the largest."}, "with_the_guest_on_the_face_of_the_other_material": {"form": "added, 1.2 Å beyond the outermost plane of the face of SiC", "r²SCAN": {"guest_to_neighbours_A": {"Si": [1.76, 1.77], "C": [2.4, 2.81, 2.81]}, "largest_move_of_the_host_A": 0.29, "guest_Bader_charge_e": -1.6, "guest_Hirshfeld_moment_muB": 0.04, "change_in_work_function_eV": 0.0, "segregation_energy_eV": -2.68}, "PBEsol": {"guest_Hirshfeld_moment_muB": 0.05}, "RPBE": {"guest_Hirshfeld_moment_muB": 0.04}, "change_in_work_of_separation_eV_per_guest": {"r²SCAN": -0.38, "PBEsol": -0.88, "RPBE": -0.59}, "at_this_coverage": {"r²SCAN": {"J_m2": -0.05, "percent_of_the_clean_work": -2.0}}, "agreement": "The methods agree on the sign. In r²SCAN, PBEsol and RPBE it lowers the work of separation of the interface. They span 0.50 eV, or 57% of the largest."}, "notes_on_the_results": {"doubts": ["In r²SCAN, PBEsol and RPBE, on the faces, the cell without the guest is magnetic, and the guest can change its moments.", "The clean NiSi2 parts more easily within itself, so this isn't where the joint would break, and its own atoms may also gain by staying on the other face."]}}, "structure": {"about": "The lowest form at the interface, relaxed in r²SCAN, in Å, from the guest outwards. The interface is normal to z.", "cell": [[11.424, 0.0, 0.0], [-5.712, 9.894, 0.0], [0.0, 0.0, 22.908]], "atoms": "O 0.00 0.00 0.00; Si -0.18 0.37 1.62; Si 1.39 -0.88 -0.53; Ni -1.01 0.55 -1.62; C 0.20 -1.39 2.20; Si 0.98 1.60 -2.20; C 1.11 1.70 2.07; C -1.91 0.92 2.10; Si -0.84 -1.66 -2.35; Si -1.20 2.68 -0.73; Si 1.97 -1.77 1.58; Si -2.98 -0.50 -0.88; Ni 2.89 0.45 -1.51; Si -1.06 -2.71 1.55; Ni 1.08 -2.79 -1.59; Si 2.90 1.27 1.46; Si -3.22 -0.36 1.48; Si -0.99 -3.52 -0.73; Si 0.71 3.49 1.32; Si -2.26 2.72 1.47; Si 2.78 2.60 -0.61; Si -0.89 0.53 -3.84; C 3.33 -0.52 2.12; Ni 0.84 3.73 -1.18; Si -2.92 1.61 -2.29; C -2.84 -2.16 2.08; Si 2.99 -1.74 -2.32; Ni -2.81 -2.66 -1.71; Si 0.22 -1.37 4.05; Si 1.13 1.71 3.98; Si -1.94 0.93 4.01; C -1.02 4.05 2.05; C 2.40 -3.56 2.14; Si 2.91 0.50 -3.80; C 1.55 -0.07 4.61; Si 1.03 -2.84 -3.86; Ni 1.03 1.65 -4.54; C -1.53 -0.85 4.62; Si 4.84 -0.69 -0.85; C -0.63 -4.46 2.17; Ni -0.88 -1.65 -4.68; Ni -3.00 3.78 -1.56; Si 0.94 -4.94 -0.75; Si 3.15 -3.91 -0.80; C -0.62 2.22 4.59; Ni -4.86 0.53 -1.75; Si 3.32 -0.55 4.01; Si 1.13 -4.89 1.57; Si 0.99 3.79 -3.63; Si -2.84 -2.13 3.99; C 4.29 2.44 2.11; Si -0.98 4.80 -2.21; Si 5.07 -1.03 1.49; C -4.98 0.19 2.07; Si 1.05 -0.58 -5.28; Si 4.68 1.73 -2.19; Si -2.78 -2.72 -3.92; C 2.05 4.71 2.04; Si -4.73 -1.65 -2.33; C -4.03 3.23 2.12; C 0.66 -3.13 4.61; Si -4.94 2.55 -0.77; Ni -2.80 1.60 -4.63; Si -1.04 4.01 3.95; Ni 2.97 -1.67 -4.65; Si -5.36 1.99 1.51; Si 2.43 -3.60 4.02; Ni 4.90 -2.85 -1.73; Si 4.11 -4.08 1.47; C 2.46 2.95 4.59; Si -0.91 2.72 -5.27; Si -0.64 -4.43 4.03; C -3.68 1.44 4.61; Si -2.80 -0.57 -5.44; Si -2.91 3.84 -3.83; Si -4.72 0.53 -3.95; Si 4.24 2.44 3.99; C 3.75 -2.34 4.61; Si -5.01 0.18 3.99; Si 2.02 4.72 3.95; C -2.40 -3.91 4.60; C 5.48 -2.83 2.06; Si -4.09 3.22 4.00; C 4.66 0.68 4.62; Si 2.93 2.79 -5.24; Si 1.53 -0.08 6.51; C -4.59 -1.60 4.59; Si -0.94 -3.87 -5.38; Ni -0.87 4.88 -4.56; Si -1.53 -0.85 6.51; Ni -4.69 -1.65 -4.68; Si 4.85 -2.79 -3.94; Si -0.63 2.23 6.50; C -2.79 4.51 4.56; Si 1.05 1.66 -6.83; C -0.23 0.44 7.12; Si -0.87 -1.63 -6.96; Si 0.65 -3.13 6.46; Si 2.93 -3.90 -5.38; Ni 2.83 4.94 -4.50; Si 4.84 -0.54 -5.41; Si 5.50 -2.86 3.98; Si 2.45 2.94 6.49; C 1.94 -1.87 7.09; Si -3.69 1.45 6.50; Ni 1.09 -0.55 -7.56; C -1.12 -2.64 7.10; Si -2.82 1.64 -6.94; Si -4.72 2.72 -5.39; Si 3.00 -1.68 -6.95; C 2.87 1.16 7.12; Si 6.77 -3.79 -0.81; C -3.28 -0.34 7.11; Si 3.74 -2.35 6.50; C 0.71 3.48 7.12; Si -2.40 -3.92 6.50; C -2.38 2.76 7.08; Ni -6.88 3.96 -1.16; Si 4.65 0.67 6.51; Ni -0.89 2.73 -7.55; Si -4.60 -1.61 6.50; Si 7.24 -3.41 1.48; Ni -6.64 1.67 -4.54; Ni -2.81 -0.54 -7.77; C -5.88 3.69 4.58; Ni -4.75 4.91 -4.77; Si -0.82 0.54 -8.28; Si -2.81 4.51 6.44; Si -6.60 3.92 -3.63; Si -0.83 4.94 -6.89; Si -4.66 -1.64 -6.98; Ni 2.95 2.80 -7.53; C 1.13 -4.91 6.92; Ni -0.91 -3.78 -7.75; Si -7.59 4.17 1.42; C 5.07 -1.10 7.11; Si 2.97 0.61 -8.27; C 5.98 -4.64 4.58; Si -2.77 -4.90 -6.86; Si 1.09 -2.74 -8.41; Si -0.28 0.46 9.03; C -5.44 1.92 7.10; Ni 3.03 -3.87 -7.73; Si 1.02 3.84 -8.27; Ni 4.90 -0.57 -7.75; C 4.20 -4.11 7.09; Si 1.88 -1.95 8.98; Si 6.72 -3.85 -5.40; Ni -4.72 2.68 -7.76; Si -1.13 -2.69 9.01; Si -5.89 3.68 6.45; Si -2.74 -2.70 -8.67; Si 2.86 1.10 9.03; Si -3.28 -0.32 9.00; Si -2.78 3.81 -8.41; Si -6.59 1.65 -6.88; C 0.10 -1.36 9.58; Si 0.74 3.50 9.03; Si -2.43 2.83 8.98; Si -4.69 4.94 -7.04; C 1.11 1.68 9.62; C -2.05 1.05 9.58; Si -4.68 0.56 -8.68; Si 5.96 -4.64 6.49; Si 1.23 -0.49 -9.90; Si 8.49 -4.92 -2.13; Si 1.11 -4.91 8.74; C 3.24 -0.74 9.58; Si -0.84 2.66 -9.90; C -2.91 -2.12 9.65; Si 4.89 -2.76 -8.66; Si 5.03 -1.12 9.00; C 2.33 -3.72 9.48; C -1.02 4.08 9.58; Si -2.73 -0.50 -10.10; C -0.54 -4.44 9.48; Ni -0.70 0.49 -10.46; Si -5.41 1.94 9.01; C 7.27 -3.39 7.11; Si 4.15 -4.09 9.01; Si 2.93 2.88 -9.90; C 4.25 2.33 9.58; Si -0.70 -3.65 -10.18; C -5.02 0.11 9.65; C -4.19 3.33 9.48; C 2.14 4.74 9.58; Ni 3.04 0.72 -10.46; Ni 6.79 -3.79 -7.75; Ni 1.35 -2.67 -10.62; Ni 0.98 3.84 -10.46; C -7.63 4.18 7.08; Si 4.91 -0.55 -10.10; Si 3.11 -3.98 -10.18; Si -6.59 3.89 -8.41; C 5.53 -2.83 9.65; Si -0.41 -1.50 11.41; Si 1.11 1.68 -11.39; Ni -2.79 3.65 -10.62; Si -4.80 2.78 -10.18; Ni -2.65 -2.58 -11.08; Si -2.50 1.48 11.41; Si 3.09 -1.33 11.41; Si 7.28 -3.41 9.00; Ni -4.74 0.57 -11.08; Si -4.60 -1.61 11.19; Si 1.11 -4.91 11.14; Si -0.90 4.59 11.41; Si -7.55 4.17 8.98; Ni 5.00 -2.82 -11.08; Si 2.73 4.91 11.41; Si 6.85 -3.80 -10.10; Ni -6.66 4.07 -10.62; Si -6.80 1.97 11.41"}, "run_times": ["relaxations with the learned potential PET-MAD, which propose the guest's sites, 3 runs (96 to 212 atoms): 267 to 564 s each on 16 vCPUs (AMD EPYC, Intel Xeon).", "r²SCAN relaxation, 14 runs (96 to 213 atoms): 122 to 499 s each on 8 vCPUs (AMD EPYC, Intel Xeon).", "r²SCAN single point, with a search for lower electronic states, in the DFT code, 2 runs (96 to 97 atoms): 524 to 556 s each on 8 vCPUs (AMD EPYC, Intel Xeon).", "PBEsol stresses of the perfect crystal, for its lattice, in the DFT code (3 atoms): 6 s on 16 vCPUs (AMD EPYC).", "PBEsol single point, with a search for lower electronic states, in the DFT code, 2 runs (96 to 97 atoms): 257 to 288 s each on 8 vCPUs (AMD EPYC, Intel Xeon).", "RPBE stresses of the perfect crystal, for its lattice, in the DFT code (3 atoms): 6 s on 16 vCPUs (AMD EPYC).", "RPBE single point, with a search for lower electronic states, in the DFT code, 2 runs (96 to 97 atoms): 280 to 368 s each on 8 vCPUs (AMD EPYC, Intel Xeon).", "r²SCAN single point, with a search for lower electronic states, in the DFT code, 7 runs (212 to 213 atoms): 664 to 1,114 s each on 16 vCPUs (AMD EPYC, Intel Xeon).", "PBEsol single point, with a search for lower electronic states, in the DFT code, 6 runs (212 to 213 atoms): 21 to 91 s each on one H200.", "RPBE single point, with a search for lower electronic states, in the DFT code, 6 runs (212 to 213 atoms): 22 to 69 s each on one H200.", "r²SCAN relaxation, 11 runs (212 to 213 atoms): 21 to 46 s each on one H200.", "r²SCAN single point, with a search for lower electronic states, in the DFT code, 8 runs (212 to 213 atoms): 37 to 110 s each on one H200."]}